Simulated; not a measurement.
{"formula": "YMgIn", "space_group": "P-62m", "property": "plasma frequency and Fermi velocity", "method": {"name": "r²SCAN", "program": "The DFT code and BoltzTraP2 26.3.1", "known_error": "In our tests on 28 metals, its plasma frequencies missed the measured ones by 13% in the median and were mostly too high, most of all in the magnets Fe and FeSn, at 1.7 and 2.6 times the measured."}, "notes": ["BoltzTraP2 interpolated the bands from 1220 irreducible k-points. The sums over the Fermi surface are at 300 K, without spin–orbit coupling. The plasma frequency is Drude's, unscreened. All electrons are taken to have one mean free path λ, which isn't calculated. Correlations that make electrons heavier are left out."], "values": {"plasma_frequency_eV": 1.69, "rms_fermi_velocity_1e5_m_per_s": 4.69, "resistivity_times_mean_free_path_1e-16_ohm_m2": 84.2, "lowest_plasma_frequency_eV": 1.3, "highest_plasma_frequency_eV": 2.28, "resistivity_times_mean_free_path_along_best_axis_1e-16_ohm_m2": 48.3, "resistivity_times_mean_free_path_along_worst_axis_1e-16_ohm_m2": 134}, "structure": {"cell": {"a": 7.523, "c": 4.665}, "sites": [["Y", "3f", 0.4341, 0, 0], ["Mg", "3g", 0.7587, 0, 0.5], ["In", "1a", 0, 0, 0], ["In", "2d", "1/3", "2/3", 0.5]], "relaxed_in": "r²SCAN", "starting_structure": "a calculated one from the Materials Project"}, "ground_state": {"method": "r²SCAN", "program": "dft", "energy_above_hull_meV_per_atom": 0, "magnetic_order": "none"}, "notes_on_the_results": {"notes": ["The plasma frequency is 1.30 eV in the ab plane and 2.28 along c, with a root mean square of 1.69.", "The resistivity times λ is 134 × 10⁻¹⁶ Ω m² in the ab plane and 48.3 along c, with a harmonic mean of 84.2."]}, "run_times": {"this_property": ["r²SCAN single point with band energies (9 atoms, 243 k-points, bands at 42 k-points): 16 s on 4 vCPUs (AMD EPYC).", "r²SCAN single point with band energies, 8 runs (9 atoms, 243 k-points): from 9 s (bands at 96 k-points) to 74 s (bands at 1,220 k-points) on 16 vCPUs (AMD EPYC), summing to 3.8 min.", "BoltzTraP2, band interpolation and Boltzmann transport, 5 runs (9 atoms, 6 bands): from 2 s (42 irreducible k-points) to 15 s (1,220 irreducible k-points) on 4 vCPUs (AMD EPYC), summing to 27 s.", "Together these used 64 vCPU-minutes."]}}